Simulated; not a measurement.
{"guest": "F", "face": "Rh(211)", "about": "F on the face and between the atoms under it. That bears on whether it gathers at the face of a growing film of Rh, or is buried in it. The face was cut from the crystal with a = 3.81 Å. It has (111) terraces three atoms wide, between (100) steps. In r²SCAN+rVV10 a thinner clean slab has a lower magnetic state, which isn't used.", "coverage": "4 F atoms in the cell, or 5.6 on each nm². One goes under the face while the others stay on their sites.", "method": "Plane-wave PAW DFT in VASP 6.6.1, with its usual datasets at 450 eV. rev-vdW-DF2 made the structures, from the proposals of the learned potential PET-MAD. RPBE, BEEF-vdW and r²SCAN+rVV10 are single points on those, with all lengths scaled to each one's own lattice. The face is an ideal one, in a small cell with no other defect, and energies are electronic unless they say otherwise. The slab is Rh56, 10.0 Å thick with its lowest 16 atoms held, in a cell of 0.71 nm² by 23.6 Å. Its k-mesh is 3×3 for structures and 4×4 shifted for energies, which are extrapolated from a Gaussian smearing of 0.2 eV, and have a dipole correction. The slab's runs have no spin, and each state was tested for a magnet from one start in rev-vdW-DF2. Against rev-vdW-DF2's, lengths are +1.2% in RPBE, +1.2% in BEEF-vdW, -0.3% in r²SCAN+rVV10. A depth is measured from the surface that a ball of radius 4 Å traces as it rolls over the film's nuclei. An atom is on the face where that is negative, shallow down to 2.15 Å, and deep from there to 4.3 Å.", "search": "PET-MAD relaxed 64 layers on the lone atom's sites, and DFT 1 of them. The layer is the lowest whose atoms all stay apart and on the face. The atom that goes under is PET-MAD's most weakly bound, among those whose removal moves no other by over 0.9 Å, if there are any. PET-MAD relaxed 480 starts of that atom, on the face and under it, and found 43 minima that leave the other atoms on their sites. DFT relaxed the lowest few of each zone, and also started in up to three shallow holes where PET-MAD has no minimum. A zone's state is the lowest that ended there. Any structure in which whole planes of the film had slid was set aside, even if lower, since these values are for the unfaulted film. PET-MAD then tried 96 bands between near minima, and 48 pushes of the atom. A top is the highest saddle that DFT converged on the lowest route that was found between two states, and was followed down on both sides. A route may begin at any site on the face whose depth is less than −0.8 Å, since moves along the face are taken to be easier. A lower state or route may exist, and a hop this near the face needn't have the bulk's barrier. Last, as a test, each buried state with a film atom over 0.6 Å off its clean site was shaken at random, by about 0.08 Å an atom, and relaxed again. One such shake can miss an unstable state.", "known_errors": ["Our check against measurements, mostly quoted ones, had only lone atoms in pure metals, with no halogen and only two on a lattice site. It added the interstitials' zero-point energies. For the deepest H's energy against the enthalpy of solution in the bulk, in 14 cases (H), rev-vdW-DF2 was off by a mean 0.11 eV (24% of their mean size), and by 21% in the changes between them, which met our mark. The first figure is 42% in RPBE, 52% in BEEF-vdW and 23% in r²SCAN+rVV10. For the face's state against the deepest, beside the enthalpy of segregation, in 15 cases (C, S, Si and H), rev-vdW-DF2 was off by a mean 0.29 eV (23% of their mean size), and by 56% in the changes between them, which missed our mark. The first figure is 25% in RPBE, 25% in BEEF-vdW and 30% in r²SCAN+rVV10. Those on a lattice site were off by 0.70 eV (50%) and 0.75 eV (79%), against measurements that we had marked beforehand as weak.", "For the barriers against measured ones, most of which are of diffusion in the bulk and were set beside the inner hop's, in 15 cases (C, H, N and O), rev-vdW-DF2 was off by a mean 0.24 eV (18% of their mean size), and by 34% in the changes between them, which missed our mark. The first figure is 17% in RPBE, 19% in BEEF-vdW and 19% in r²SCAN+rVV10.", "In random samples, the differences between a case's states and tops moved by a mean 0.01 eV (1% of their mean size) and at most 0.10 eV, in 174 cases, with two more k-points each way in rev-vdW-DF2. Lone atoms' formation energies then moved by a mean 0.01 eV (1% of their mean size) and at most 0.14 eV, in 171 cases. The Bader charges' grid wasn't tested.", "Our DFT code, a second code with its own datasets, differed on the energies between states and tops by a mean 0.02 eV (1% of their mean size) and at most 0.14 eV, in 122 cases, and in r²SCAN+rVV10 by a mean 0.02 eV (1% of their mean size) and at most 0.15 eV, in 122 cases. It didn't repeat the formation energies.", "On lattice sites, a larger slab moved those differences in rev-vdW-DF2 by a mean 0.11 eV (13% of their mean size) and at most 0.53 eV, in 18 cases, and the formation energies by a mean 0.09 eV (5% of their mean size) and at most 0.59 eV, in 20 cases.", "Between the atoms, a larger slab moved those differences in rev-vdW-DF2 by a mean 0.08 eV (4% of their mean size) and at most 0.37 eV, in 9 cases, and the formation energies by a mean 0.05 eV (4% of their mean size) and at most 0.20 eV, in 9 cases.", "With three times the starts, on the same potential, 1 of 119 states and 1 of 15 tops were new or over 0.05 eV lower."], "states": {"on the face": {"mean_formation_energy_eV": {"from": "HF less ½ H2, in the gas", "rev-vdW-DF2": -0.23, "RPBE": 0.05, "BEEF-vdW": -0.15, "r²SCAN+rVV10": -0.4, "range": "0.45 eV, 217% of their mean size", "signs": "differ"}, "in_rev-vdW-DF2": {"depth_Å": -1.89, "height_over_the_clean_face's_outermost_atoms_Å": 0.97, "nearest_neighbours_Å": {"Rh": [2.14, 2.16]}, "nearest_other_guest_Å": 3.16, "bader_charge_e": -0.58, "largest_move_of_a_film_atom_Å": 0.21, "strain_energy_of_the_film_without_its_guests_on_the_structures_mesh_eV": 0.32, "wavenumbers_cm-1": "119 171 365", "it_and_its_neighbours_Å": "F 0.00 0.00 0.97; Rh 0.94 0.98 -0.69; Rh -0.77 -1.12 -0.71; F 1.10 -2.89 1.60; F -3.96 1.71 1.64; F 3.15 -0.81 1.47"}}, "shallow": {"energy_over_that_on_the_face_eV": {"rev-vdW-DF2": 4.35, "RPBE": 4.3, "BEEF-vdW": 4.13, "r²SCAN+rVV10": 4.34, "range": "0.22 eV, 5% of their mean size", "signs": "agree"}, "in_rev-vdW-DF2": {"depth_Å": 0.95, "height_over_the_clean_face's_outermost_atoms_Å": -1.93, "nearest_neighbours_Å": {"Rh": [2.04, 2.05, 2.05, 2.08]}, "nearest_other_guest_Å": 4.71, "bader_charge_e": -0.63, "largest_move_of_a_film_atom_Å": 0.59, "strain_energy_of_the_film_without_its_guests_on_the_structures_mesh_eV": 2.53, "wavenumbers_cm-1": "350 397 400", "it_and_its_neighbours_Å": "F 0.00 0.00 -1.93; Rh -1.57 1.29 -2.16; Rh -0.62 -1.68 -0.94; Rh 1.52 0.95 -0.94; Rh 0.38 -0.31 -3.95; F 0.35 2.99 1.70; F -2.86 -0.94 1.70; F -4.15 -3.56 1.39"}}, "deep": {"energy_over_that_on_the_face_eV": {"rev-vdW-DF2": 4.74, "RPBE": 4.57, "BEEF-vdW": 4.46, "r²SCAN+rVV10": 4.76, "range": "0.30 eV, 6% of their mean size", "signs": "agree"}, "in_rev-vdW-DF2": {"depth_Å": 2.74, "height_over_the_clean_face's_outermost_atoms_Å": -3.46, "nearest_neighbours_Å": {"Rh": [2.0, 2.03, 2.04, 2.04]}, "nearest_other_guest_Å": 5.13, "bader_charge_e": -0.63, "largest_move_of_a_film_atom_Å": 0.71, "strain_energy_of_the_film_without_its_guests_on_the_structures_mesh_eV": 2.91, "wavenumbers_cm-1": "379 395 457", "it_and_its_neighbours_Å": "F 0.00 0.00 -3.46; Rh -0.39 0.32 -1.53; Rh 1.56 -1.27 -3.75; Rh -1.41 -0.86 -4.66; Rh 0.56 1.55 -4.66; F -2.16 -2.22 1.84; F 1.74 2.56 1.84; F -0.05 0.04 1.67"}}}, "barriers": {"rates": "By transition-state theory for one atom, at kT/h over the highest in free energy of the top and the two states, with no tunnelling or count of equivalent paths. Only that atom vibrates, harmonically and as in rev-vdW-DF2, with modes under 50 cm⁻¹ raised to that. At a top it has the two modes across its own motion.", "°C": [200, 300, 400], "from the face to the shallow state": {"route": "PET-MAD's route has 1 saddle. DFT tried the tops of 2 routes.", "inward": {"barrier_eV": {"rev-vdW-DF2": 4.36, "RPBE": 4.3, "BEEF-vdW": 4.14, "r²SCAN+rVV10": 4.35, "range": "0.22 eV, 5% of their mean size"}, "rev-vdW-DF2_zero_point_change_to_the_top_eV": 0.01, "rev-vdW-DF2_prefactor_at_300_°C_per_s": "1.8e+12", "log10_rate_constant_per_s": {"rev-vdW-DF2": [-34.3, -26.1, -20.4], "RPBE": [-33.7, -25.6, -20.0], "BEEF-vdW": [-32.0, -24.2, -18.8], "r²SCAN+rVV10": [-34.2, -26.1, -20.4], "range": [2.3, 1.9, 1.6]}}, "outward": {"barrier_eV": {"rev-vdW-DF2": 0.0, "RPBE": 0.0, "BEEF-vdW": 0.0, "r²SCAN+rVV10": 0.01, "range": "0.01 eV, of values near zero"}, "rev-vdW-DF2_zero_point_change_to_the_top_eV": -0.03, "rev-vdW-DF2_prefactor_at_300_°C_per_s": "7.6e+12", "log10_rate_constant_per_s": {"rev-vdW-DF2": [13.0, 13.1, 13.1], "RPBE": [13.0, 13.1, 13.1], "BEEF-vdW": [13.0, 13.1, 13.1], "r²SCAN+rVV10": [13.0, 13.0, 13.0], "range": [0.0, 0.1, 0.1]}}, "top_in_rev-vdW-DF2": {"depth_Å": 0.93, "height_over_the_clean_face's_outermost_atoms_Å": -1.93, "nearest_neighbours_Å": {"Rh": [2.05, 2.05, 2.06, 2.08]}, "nearest_other_guest_Å": 4.7, "bader_charge_e": -0.63, "largest_move_of_a_film_atom_Å": 0.7, "strain_energy_of_the_film_without_its_guests_on_the_structures_mesh_eV": 2.54, "wavenumbers_cm-1": "348 395", "it_and_its_neighbours_Å": "F 0.00 0.00 -1.93; Rh -1.52 1.35 -2.16; Rh -0.58 -1.61 -0.80; Rh 1.56 1.01 -1.03; Rh 0.43 -0.25 -3.95; F 0.42 3.03 1.69; F -2.86 -0.84 1.72; F -4.09 -3.50 1.38"}, "minima_on_its_two_sides_in_rev-vdW-DF2": {"outer": {"is": "with one of the film's atoms moved by over 1.5 Å", "depth_Å": 1.04, "eV_against_the_top_on_the_structures_mesh": -0.47}, "inner": {"is": "shallow", "depth_Å": 0.95, "eV_against_the_top_on_the_structures_mesh": 0.0}}}, "from the shallow state to the deep state": {"route": "PET-MAD's route has 10 saddles, of which DFT tried the highest 4. DFT tried the tops of 3 routes.", "inward": {"no_single_barrier_or_rate": "In rev-vdW-DF2 on the structures' mesh, the route passes a minimum 4.31 eV under this state, at a depth of -1.9 Å, from which it has to climb 5.00 eV. That minimum would hold the atom, and the top's height wouldn't give the time that this way takes.", "top_over_this_state_eV": {"rev-vdW-DF2": 0.67, "RPBE": 0.49, "BEEF-vdW": 0.52, "r²SCAN+rVV10": 0.68, "range": "0.19 eV, 32% of their mean size"}}, "outward": {"no_single_barrier_or_rate": "In rev-vdW-DF2 on the structures' mesh, the route passes a minimum 4.70 eV under this state, at a depth of -1.9 Å, from which it has to climb 4.31 eV. That minimum would hold the atom, and the top's height wouldn't give the time that this way takes.", "top_over_this_state_eV": {"rev-vdW-DF2": 0.29, "RPBE": 0.22, "BEEF-vdW": 0.2, "r²SCAN+rVV10": 0.27, "range": "0.09 eV, 37% of their mean size"}}, "top_in_rev-vdW-DF2": {"depth_Å": 2.38, "height_over_the_clean_face's_outermost_atoms_Å": -2.77, "nearest_neighbours_Å": {"Rh": [2.04, 2.06, 2.1, 2.12]}, "nearest_other_guest_Å": 4.55, "bader_charge_e": -0.65, "largest_move_of_a_film_atom_Å": 1.15, "strain_energy_of_the_film_without_its_guests_on_the_structures_mesh_eV": 3.79, "wavenumbers_cm-1": "315 391", "it_and_its_neighbours_Å": "F 0.00 0.00 -2.77; Rh -0.46 -1.32 -1.29; Rh 0.59 0.02 -4.75; Rh 1.57 1.18 -2.04; Rh -1.36 1.62 -2.92; F -2.23 -3.59 1.99; F 1.77 1.27 1.85; F 0.16 -1.49 1.52"}, "minima_on_its_two_sides_in_rev-vdW-DF2": {"outer": {"is": "with one of the film's atoms moved by over 1.5 Å", "depth_Å": 1.97, "eV_against_the_top_on_the_structures_mesh": -0.36}, "inner": {"is": "deep", "depth_Å": 2.44, "eV_against_the_top_on_the_structures_mesh": -0.29}}}}, "doubts": ["Some of these results are doubtful; see the notes after them."], "notes_on_the_results": {"doubts": ["The shallow state isn't the lowest that was found. A structure with one of the film's atoms moved by over 1.5 Å lies 0.50 eV lower, in rev-vdW-DF2 on the structures' mesh, and such structures weren't sought for themselves."]}, "run_times": ["rev-vdW-DF2 single points on a crystal at several volumes in VASP (1 atoms): 361 s on 16 vCPUs (AMD EPYC).", "RPBE single points on a crystal at several volumes in VASP (1 atoms): 28 s on 16 vCPUs (Intel Xeon).", "BEEF-vdW single points on a crystal at several volumes in VASP (1 atoms): 242 s on 16 vCPUs (Intel Xeon).", "r²SCAN+rVV10 single points on a crystal at several volumes in VASP (1 atoms): 82 s on 16 vCPUs (AMD EPYC).", "a search with the learned potential PET-MAD, 9 runs (56 to 60 atoms): 13 to 6,925 s each on 16 vCPUs (AMD EPYC, Intel Xeon).", "rev-vdW-DF2 relaxation of a slab in VASP, with the learned potential PET-MAD choosing the steps, 18 runs (56 to 60 atoms): 754 to 8,571 s each on 16 vCPUs (AMD EPYC, Intel Xeon).", "rev-vdW-DF2 single point on a slab in VASP, with Bader's charges by critic2, 9 runs (56 to 60 atoms): 820 to 1,869 s each on 16 vCPUs (AMD EPYC, Intel Xeon).", "RPBE, BEEF-vdW and r²SCAN+rVV10 single points on a slab in VASP, 6 runs (56 to 60 atoms): 3,254 to 6,667 s each on 16 vCPUs (AMD EPYC, Intel Xeon).", "rev-vdW-DF2 test for spin in VASP (56 atoms): 4,342 s on 16 vCPUs (AMD EPYC).", "rev-vdW-DF2 test for spin, force constants of a guest, and single point without it in VASP, 5 runs (60 atoms): 4,449 to 11,057 s each on 16 vCPUs (AMD EPYC, Intel Xeon).", "rev-vdW-DF2 search for a saddle in VASP, with the learned potential PET-MAD choosing the steps, 8 runs (60 atoms): 2,253 to 8,035 s each on 16 vCPUs (AMD EPYC, Intel Xeon).", "rev-vdW-DF2 relaxations from a saddle's two sides in VASP, with the learned potential PET-MAD choosing the steps, 2 runs (60 atoms): 3,550 to 7,405 s each on 16 vCPUs (AMD EPYC, Intel Xeon).", "rev-vdW-DF2 relaxation of a molecule, and its single points in four functionals, in VASP, 2 runs (2 atoms): 132 to 278 s each on 16 vCPUs (AMD EPYC, Intel Xeon)."]}